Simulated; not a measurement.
{"formula": "MgCd4Te5", "space_group": "R3m", "property": "phonon spectrum", "method": {"name": "harmonic phonons by finite displacements in r²SCAN+rVV10", "program": "The DFT code for the forces and phonopy 4.13 for the dynamical matrices, with our own scripts for the force constants, their interpolation and the sums", "known_error": "In our tests of r²SCAN on insulators without moments, the highest optical frequency at Γ, without any longitudinal shift, was typically 1.3% from the measured one (91 crystals) and the entropy at 298 K 1.2% (62), with nine in ten within about 6 and 4%, but one soft polar mode was 30% too low. Those tests had phonopy's usual interpolation, and not this one, which hasn't been tested against measurement. It's least sure for the softest sound waves, which it can make too stiff or too soft, and so for the displacements, above all in layers, chains or molecules."}, "notes": ["The force constants are from frozen waves at 4 distinct wavevectors, on a superlattice that is at least 9 Å across.", "The LO–TO splitting is from Born charges and ε∞ found by perturbation theory with r²SCAN.", "The optical frequencies at Γ are without the shift of the longitudinal modes.", "On a superlattice under 10 Å across the displacements may be off by 5% or more, since it has few of the long waves on which they rest.", "The sums over the modes are given whether or not the crystal survives to each temperature, and leave out anharmonicity and thermal expansion.", "An instability between the calculated wavevectors could be missed, as could a weak one to a uniform strain.", "The Debye temperature is that of a Debye spectrum with the same mean frequency, and can lie far from the usual one, which rests on the sound waves.", "Wavevectors q are in the reciprocal axes of the conventional cell.", "The values leave out spin–orbit coupling.", "The remaining notes are on the crystal's structure and ground state.", "The gap in r²SCAN+rVV10 is typically 20 to 30% too narrow, by our tests.", "With spin–orbit coupling a gap in r²SCAN+rVV10 is usually too narrow, so it needn't be nearer the real one than the gap without."], "structure": {"cell": {"a": 4.601, "c": 56.287}, "sites": [["Mg", "3a", 0, 0, 0], ["Cd", "3a", 0, 0, 0.1998], ["Cd", "3a", 0, 0, 0.3991], ["Cd", "3a", 0, 0, 0.6001], ["Cd", "3a", 0, 0, 0.7995], ["Te", "3a", 0, 0, 0.1496], ["Te", "3a", 0, 0, 0.3488], ["Te", "3a", 0, 0, 0.5499], ["Te", "3a", 0, 0, 0.7493], ["Te", "3a", 0, 0, 0.9504]], "relaxed_in": "r²SCAN+rVV10", "starting_structure": "a calculated one from the Alexandria database"}, "values": {"has_imaginary_modes": false, "highest_frequency_cm-1": 277, "optical_frequencies_at_gamma_cm-1": [21, 21, 22, 22, 27, 27, 32, 32, 57, 63, 99, 109, 140, 140, 141, 141, 143, 143, 143, 144, 144, 149, 155, 162, 241, 241, 267], "highest_longitudinal_frequency_at_gamma_cm-1": 277, "frequencies_at_zone_boundary_cm-1": {"q = (0, 0, 3/2)": [12, 12, 13, 13, 25, 25, 26, 26, 29, 32, 32, 33, 81, 90, 113, 140, 140, 141, 141, 143, 143, 144, 144, 147, 155, 160, 165, 241, 241, 277], "q = (1/2, 0, 1/2)": [28, 28, 32, 33, 34, 38, 42, 46, 49, 56, 102, 104, 113, 118, 124, 135, 138, 141, 144, 144, 145, 146, 147, 148, 150, 151, 152, 235, 239, 266], "q = (0, 1/2, 1)": [29, 31, 33, 34, 34, 35, 39, 46, 49, 56, 103, 106, 110, 114, 129, 133, 138, 141, 144, 144, 145, 147, 148, 148, 149, 151, 152, 235, 239, 266]}, "dispersion_cm-1": {"(ζ, 0, 0)": {"ζ = 0": [0, 0, 0, 21, 21, 22, 22, 27, 27, 32, 32, 57, 63, 99, 109, 140, 141, 141, 143, 143, 143, 144, 144, 149, 155, 161, 162, 241, 250, 267], "ζ = 3/4*": [22, 26, 26, 31, 32, 33, 36, 43, 52, 57, 68, 81, 90, 97, 113, 137, 142, 143, 143, 145, 145, 146, 147, 150, 151, 153, 159, 238, 248, 261], "ζ = 3/2": [29, 31, 33, 34, 34, 35, 39, 46, 49, 56, 103, 106, 110, 114, 129, 133, 138, 141, 144, 144, 145, 147, 148, 148, 149, 151, 152, 235, 239, 266]}, "(ζ, ζ, 0)": {"ζ = 0": [0, 0, 0, 21, 21, 22, 22, 27, 27, 32, 32, 57, 63, 99, 109, 140, 141, 141, 143, 143, 143, 144, 144, 149, 155, 161, 162, 241, 250, 267], "ζ = 1/3*": [31, 32, 33, 37, 45, 60, 60, 62, 63, 79, 106, 106, 107, 108, 118, 130, 131, 132, 132, 145, 148, 149, 149, 152, 153, 154, 154, 241, 243, 253], "ζ = 1/2": [29, 31, 33, 34, 34, 35, 39, 46, 49, 56, 103, 106, 110, 114, 129, 133, 138, 141, 144, 144, 145, 147, 148, 148, 149, 151, 152, 235, 239, 266]}, "(0, 0, ζ)": {"ζ = 0": [0, 0, 0, 21, 21, 22, 22, 27, 27, 32, 32, 57, 63, 99, 110, 140, 140, 141, 141, 143, 143, 144, 144, 148, 153, 162, 165, 241, 241, 277], "ζ = 3/4*": [6, 6, 16, 17, 17, 24, 24, 26, 26, 32, 32, 46, 73, 95, 112, 140, 140, 141, 141, 143, 143, 144, 144, 147, 154, 161, 165, 241, 241, 277], "ζ = 3/2": [12, 12, 13, 13, 25, 25, 26, 26, 29, 32, 32, 33, 81, 90, 113, 140, 140, 141, 141, 143, 143, 144, 144, 147, 155, 160, 165, 241, 241, 277]}}, "density_of_states": {"bin_width_cm-1": 20, "percent_of_modes": [1, 18, 13, 4, 5, 8, 8, 33, 1, 0, 0, 3, 5, 2]}, "mean_frequency_cm-1": 113, "mean_frequency_by_element_cm-1": {"Mg": 226, "Cd": 96, "Te": 104}, "debye_temperature_of_the_mean_frequency_K": 216, "widest_gap_cm-1": 70, "branch_groups": [{"branches": 27, "range_cm-1": [0, 165], "kinetic_energy_percent": {"Te": 54, "Cd": 44}}, {"branches": 3, "range_cm-1": [235, 277], "kinetic_energy_percent": {"Mg": 88, "Te": 11}}], "zero_point_energy_meV_per_atom": 21.0, "vibrational_free_energy_meV_per_atom": {"50 K": 19, "100 K": 11, "200 K": -20, "298 K": -62, "600 K": -235, "1000 K": -524}, "vibrational_entropy_J_per_K_mol_atoms": {"50 K": 10.0, "100 K": 21.3, "200 K": 36.3, "298 K": 45.8, "600 K": 62.9, "1000 K": 75.6}, "isochoric_heat_capacity_J_per_K_mol_atoms": {"50 K": 12.5, "100 K": 19.5, "200 K": 23.3, "298 K": 24.2, "600 K": 24.7, "1000 K": 24.9}, "isochoric_specific_heat_at_298_K_J_per_g_K": 0.217, "mean_on_site_force_constant_N_per_m": {"Mg": 79, "Cd": 77, "Te": 101}, "rms_displacement_along_one_axis_at_298_K_Å": {"Mg": 0.149, "Cd": 0.163, "Te": 0.141}, "rms_displacement_along_one_axis_at_0_K_Å": {"Mg": 0.064, "Cd": 0.049, "Te": 0.044}, "rms_displacement_by_axis_at_298_K_Å": {"Mg": {"c": 0.152, "perpendicular to c": 0.147}, "Cd": {"c": 0.166, "perpendicular to c": 0.161}, "Te": {"c": 0.144, "perpendicular to c": 0.14}}}, "ground_state": {"method": "r²SCAN+rVV10", "program": "dft", "energy_above_hull_meV_per_atom": 1, "magnetic_order": "none"}, "notes_on_the_results": {"notes": ["For the interpolation, each force constant, apart from the dipoles' part, which is summed by Ewald's method, is shared among its pair's periodic images, with weights that fall as the seventh power of their distance, and the shares are then adjusted to meet Born and Huang's conditions of rotational invariance and zero stress. That leaves the modes at the superlattice's own wavevectors as they were calculated.", "The zone's boundary is listed only where a wave doubles the cell. The softest mode there has 52% of its kinetic energy on Te and 48% on Cd, and moves the atoms mostly perpendicular to c.", "The dispersion's lines are in the reciprocal axes of the conventional cell, and run from Γ up to the wave that doubles the primitive cell. A point with * is interpolated, which is least sure for the lowest branches, and can make a real mode imaginary, or an imaginary one real. At ζ = 0 the longitudinal modes have their shift for that direction. On a superlattice under 10 Å across, a low mode with * can be off by half or more, as one was in our test of HfVGe."]}, "run_times": {"this_property": ["r²SCAN+rVV10 single point (10 atoms, 128 k-points): 25 s on 4 vCPUs (AMD EPYC).", "r²SCAN+rVV10 single point, 70 runs: from 17 s (10 atoms, 128 k-points) to 50 s (20 atoms, 64 k-points) on 16 vCPUs (AMD EPYC), summing to 40 min.", "r²SCAN DFPT permittivity and Born charges with their ground state (10 atoms, 100 k-points, further k-points of its own for the field's response): 88 s on 16 vCPUs (AMD EPYC).", "phonopy, phonon spectrum and thermal properties from given force constants (10 atoms): 2 s on 4 vCPUs (Intel Xeon).", "phonopy, phonon spectrum and thermal properties from given force constants (10 atoms): 13 s on 1 vCPU (Intel Xeon).", "phonopy, phonon density of states from given force constants (10 atoms): 4 s on 1 vCPU (Intel Xeon).", "phonopy, phonon dispersion from given force constants (10 atoms): 1 s on 1 vCPU (Intel Xeon).", "Together these used 11 vCPU-hours."]}}